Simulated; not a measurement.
{"formula": "Ac2ZrN2S2", "space_group": "I4/mmm", "property": "orbital make-up of the electronic states", "method": {"name": "r²SCAN, with Löwdin's projections of the states", "program": "our DFT code", "known_error": "In our tests on 61 crystals, our DFT code and VASP agreed within 0.05 eV on a centre and 1 point on a share nine times in ten, but another choice of orbitals often changes a share by 10 to 60% of itself, and typically moves a centre by 0.1 eV, or by 0.3 for an early metal's d and 0.7 for a metal's p."}, "notes": ["Our DFT code projects the states on free atoms' orbitals, made orthogonal by Löwdin's method, and our own script averages over energy, so counts and shares are approximate.", "A shell's centre is the mean energy of the middle 80% of its filled states, over all its element's atoms, and its marks are the means around their 10% and 90% points. Its count includes its share of the bonds, so a formally empty shell has one too.", "What a shell has below the lowest energy that is counted, as in the 2s bands of N, O and F, is left out, so its count can be short.", "Energies are from the valence-band top, and states are counted down to −12 eV. A shell may have gaps between its marks, so its centre is a mean and needn't be a level. Weight in a distant band can pull a mark far out, and the centre too.", "The shares of the highest filled and the lowest empty state are means over any states that are degenerate with them. Those within 0.3 eV can differ, since a flatter band nearby can outweigh that state.", "The rest of the states lies in shells that aren't named, such as most elements' outer s, or in no orbital, as between the atoms. Most metals' empty p shells aren't projected on, so their neighbours' counts and shares take in part of that weight.", "The d shell of Ac is wide enough to take in part of the neighbours' states, so its weight in the filled states can be too high.", "The f shell of Ac is empty in the free atom, so its count is mixed in from other states, and its weight in the filled states depends much on the projection.", "r²SCAN puts the empty f levels of Ac too low, so their share of the lowest empty states can be too high.", "The values leave out spin–orbit coupling.", "The remaining notes are on the crystal's structure and ground state.", "The gap in r²SCAN is typically 20 to 30% too narrow, by our tests."], "values": {"filled_shells": {"Ac 6d": {"electrons_per_atom": 1.3, "centre_eV": -2.97, "lower_mark_eV": -4.2, "upper_mark_eV": -1.6}, "Ac 5f": {"electrons_per_atom": 0.4, "centre_eV": -2.43, "lower_mark_eV": -4.0, "upper_mark_eV": -1.0}, "Zr 4d": {"electrons_per_atom": 2.0, "centre_eV": -3.1, "lower_mark_eV": -4.1, "upper_mark_eV": -1.7}, "N 2p": {"electrons_per_atom": 4.0, "centre_eV": -2.12, "lower_mark_eV": -3.8, "upper_mark_eV": -0.7}, "S 3p": {"electrons_per_atom": 4.6, "centre_eV": -2.96, "lower_mark_eV": -4.1, "upper_mark_eV": -1.6}}, "shares_within_0.3_eV_of_the_valence_band_top_percent": {"N 2p": 83, "S 3p": 7, "Zr 4d": 3, "Ac 5f": 2, "Ac 6d": 1, "the rest": 4}, "shares_within_0.3_eV_of_the_conduction_band_bottom_percent": {"Zr 4d": 57, "Ac 6d": 29, "Ac 5f": 7, "S 3p": 2, "N 2p": 2, "the rest": 3}, "shares_of_the_highest_filled_state_percent": {"N 2p": 87, "S 3p": 8, "the rest": 4}, "shares_of_the_lowest_empty_state_percent": {"Zr 4d": 70, "Ac 6d": 25, "Ac 5f": 4, "the rest": 1}}, "structure": {"cell": {"a": 4.342, "c": 15.209}, "sites": [["Ac", "4e", 0, 0, 0.3798], ["Zr", "2a", 0, 0, 0], ["N", "4c", 0, 0.5, 0], ["S", "4e", 0, 0, 0.1748]], "relaxed_in": "r²SCAN", "starting_structure": "a calculated one from the Alexandria database"}, "ground_state": {"method": "r²SCAN", "program": "our DFT code", "energy_above_hull_meV_per_atom": 0, "magnetic_order": "none"}, "run_times": {"this_property": ["Our DFT code, r²SCAN single point with density of states (7 atoms, 6×6×6 k-mesh, 13×13×13 k-mesh for the density of states): 9 s on 16 vCPUs (AMD EPYC)."]}}